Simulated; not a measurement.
{"formula": "B4C", "space_group": "R-3m", "property": "relaxed structure and ground state", "method": {"name": "r²SCANh", "program": "dft", "in_general": "The crystal is relaxed with density functional theory in a plane-wave PAW code, using r²SCANh, a hybrid of r²SCAN with a tenth of exact exchange, with spin. DFT starts from a learned potential's guess (PET-MAD or PET-OMat) where that lies near the starting structure, and from the starting structure too where the guess goes far. A few collinear magnetic orders are tried wherever a moment survives, and the relaxation keeps the starting symmetry unless such an order lowers it. All this is at 0 K, for perfectly ordered crystals, without zero-point energy, spin–orbit coupling, a Hubbard U or long-range dispersion forces. Here r²SCAN relaxes each crystal first and searches its magnetic orders. r²SCANh then relaxes it again on a coarser k-mesh, and its energy is corrected to the usual mesh by the change that r²SCAN shows between the two. That leaves an error of about 2 meV per atom in an insulator, and up to 20 in a metal. Where both functionals give a crystal no moments and a gap of over 0.15 eV, and r²SCAN shows that the coarser mesh displaces its structure, that is corrected in the same way.", "caveats": ["This is the ideal B₁₂(CCC) structure that was first published. Real boron carbide has mostly B₁₁C icosahedra and C–B–C chains, and a model of that is calculated apart."]}, "structure": {"cell": {"a": 5.624, "c": 12.055}, "sites": [["B", "18h", 0.1079, 0.8921, 0.3861], ["B", "18h", 0.166, 0.834, 0.1404], ["C", "3a", 0, 0, 0], ["C", "6c", 0, 0, 0.1097]], "relaxed_in": "r²SCANh", "starting_structure": "a calculated one from the Materials Project", "before_relaxation": {"space_group": "R-3m", "cell": {"a": 5.634, "c": 12.077}, "sites": [["B", "18h", 0.108, 0.892, 0.3861], ["B", "18h", 0.1659, 0.8341, 0.1405], ["C", "3a", 0, 0, 0], ["C", "6c", 0, 0, 0.1099]]}}, "values": {"volume_Å3_per_atom": 7.34, "density_g_per_cm3": 2.5, "formation_energy_eV_per_atom": -0.048, "band_gap_eV": 2.43, "least_direct_gap_eV": 2.47, "magnetic_order": "none"}, "notes_on_the_results": {"notes": ["Relaxed B₄C: space group R-3m, 15 atoms in the primitive cell, 7.34 Å³ per atom, 2.50 g/cm³", "Neighbours: B1 has 6 B at 1.71 to 1.82 Å. B2 has 1 C at 1.66 Å and 5 B (2 at 1.75, 2 at 1.78 and 1 at 1.79 Å). C1 has 2 C at 1.32 Å (180° apart). C2 has 1 C at 1.32 Å and 3 B at 1.66 Å.", "Formation energy: −0.048 eV per atom, from α-rhombohedral B (space group R-3m) and graphite (space group P6_3/mmc).", "Magnetism: no moments.", "r²SCAN had relaxed the crystal to 7.37 Å³ per atom.", "Band gap (r²SCANh): 2.43 eV, indirect, from a point near k = (0.33, 0, 0.29) to a point near k = (0.54, 0, 0.17). At their nearest, the two edges' k-points lie 0.28 Å⁻¹ apart. The least direct gap is 2.47 eV, at the zone-boundary point k = (0.5, 0, 0.5). On this structure r²SCAN's gap is 1.79 eV, and its least direct gap is 1.84 eV. Here k is in the reciprocal axes of the conventional cell."]}, "run_times": {"this_calculation": ["The learned potential PET-MAD, first guess at the structure, which DFT may not use (15 atoms): 11 s on 4 vCPUs (AMD EPYC).", "r²SCAN single point, 4 runs (15 atoms): from 1 s (50 k-points) to 9 s (7×7×7 k-mesh) on 4 vCPUs (Intel Xeon), summing to 21 s.", "r²SCAN relaxation (15 atoms, 80 k-points, 6 steps): 10 s on 4 vCPUs (Intel Xeon).", "r²SCANh relaxation (15 atoms, 50 k-points, 4 steps): 19 s on 16 vCPUs (Intel Xeon).", "r²SCAN single point with band energies, 3 runs (15 atoms, 80 k-points): from 2 s (bands at 27 k-points) to 10 s (bands at 67 k-points) on 4 vCPUs (Intel Xeon), summing to 18 s.", "r²SCANh single point with band energies (15 atoms, 80 k-points, bands at 5 k-points): 53 s on 16 vCPUs (Intel Xeon).", "Together these used 23 vCPU-minutes."]}}